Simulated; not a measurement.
{"formula": "YMoRu", "space_group": "Imma", "property": "Mössbauer parameters", "of": {"nucleus": "99Ru"}, "method": {"name": "r²SCAN", "program": "dft", "known_error": "In our tests its isomer shifts missed 11 measured ones by 0.06 mm/s on average, of a range of 1.9."}, "notes": ["The parameters are for atoms at rest. Velocities are for the γ ray of 89.4 keV. The coupling is eQVzz, for the excited level's tabulated quadrupole moment Q of +231 mb (Stone, IAEA, INDC(NDS)-0833, 2021).", "The isomer shift is against Ru metal, from the density at the nucleus by a straight line that is fitted to the measured shifts of 11 sites. Four of those are complex ions, which we calculated in salts of our own choice. We haven't compared this nucleus's calculated couplings with measured ones."], "values": {"sites": {"Ru": {"isomer_shift_mm_per_s": 0.12, "quadrupole_coupling_mm_per_s": -0.4, "Vzz_1e21_V_per_m2": -5.14, "asymmetry": 0.25, "Vzz_axis": "at 68° to its shortest bond (to Mo)"}}}, "structure": {"cell": {"a": 5.204, "b": 5.785, "c": 7.433}, "sites": [["Y", "4e", 0, 0.25, 0.6272], ["Mo", "4c", 0.25, 0.25, 0.25], ["Ru", "4a", 0, 0, 0]], "relaxed_in": "r²SCAN", "starting_structure": "a calculated one from the Alexandria database"}, "ground_state": {"method": "r²SCAN", "program": "dft", "energy_above_hull_meV_per_atom": 78, "magnetic_order": "none"}, "notes_on_the_results": {"notes": ["By Löwdin's projections, Ru's d orbitals hold 7.32 electrons, and dxy + dx²−y² − (dxz + dyz)/2 − dz² is +0.01, with z along the axis of Vzz. These counts move charge from anions to cations, so they compare only between sites with like neighbours, and to about 0.03 electron. A positive imbalance makes Vzz more positive, but uneven p orbitals, which aren't counted, often outweigh it."]}, "run_times": {"this_property": ["r²SCAN single point with electric field gradients (6 atoms, 3,888 k-points): 18 s on 16 vCPUs (AMD EPYC).", "r²SCAN single point with electric field gradients (6 atoms, 12×12×12 k-mesh): 28 s on 4 vCPUs (AMD EPYC).", "r²SCAN single point (6 atoms, 800 k-points): 19 s on 4 vCPUs (AMD EPYC).", "Together these used 7.9 vCPU-minutes."]}}